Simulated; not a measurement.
{"material": "amorphous SiO₂/largely crystalline HfO₂ with an oxide layer of 50% Ge and 50% Y", "family": "dipole layers between amorphous silica and largely crystalline hafnia", "design": {"dopant": "Y", "codopant": "Ge", "share": 50}, "added_cations_1e14_per_cm2": {"Ge": 3.63, "Y": 3.63}, "method": "Learned potentials made this structure. NEP89 quenched the two films, and PET-MAD relaxed them, and then, with every mass set to 25 u, melted the middle of the stack at 5000 K, held it at 3200 K for 4.5 ps, cooled it to 1400 K in 9 ps and then to 100 K, and relaxed it. r²SCAN at 500 eV (PAW, Γ point, dipole correction) then relaxed it for up to 12 steps, towards 0.12 eV/Å. Atoms tagged 0 stayed where the potentials put them, and those tagged 2 moved as one body. The undoped stacks' and crystalline oxides' values were calculated beforehand in the DFT code, with the same PAW files. A threshold shift is the vacuum step of a blank, which is the same stack with a layer of HfO₂, less this stack's.", "check_against_measurements": "This method missed its check: for six elements, differences between mean shifts were 0.32 V off, where 0.25 was allowed and predicting no change gives 0.44. That supports a large change's direction, and not its size. The other quantities are unchecked. No measured shift was compared for Ge. Measured with Y alone, in other stacks: −0.14 V for 0.1 nm of its oxide, and −0.22 V for 0.7 nm (Zheng et al., IEEE Transactions on Electron Devices, 2022).", "limits": "There is no silicon channel, gate metal or fixed charge, and the layer was put at the interface by hand. The potentials have no explicit long-range electrostatics. PET-MAD's energies favour large dipoles more than r²SCAN's do, so it probably exaggerates differences between layers. The slab's free faces can set its gap. The melt's height is fixed by an assumed volume for each oxide, which the added thickness mostly repeats.", "note": "This is one small glass. Its step scatters from glass to glass by 0.6 to 1.2 V, depending on the layer, so only the mean of many is a prediction. A state's shares are as the DFT code divides it among the atoms, and another division would give other shares.", "zero_of_the_shifts": "The blank only adds HfO₂ to HfO₂, which should shift nothing, yet its vacuum step lies 0.26 ± 0.05 V from that of the stack with no layer, for an unknown cause. So the zero of these shifts is unsure by about that much, and those from the blank were mostly more negative than the measured ones. This layer's mean shift is negative from the blank and positive from the stack with no layer, so the calculation doesn't show which way it moves a threshold.", "threshold_shift_of_all_cells_V": {"mean": -0.162, "standard_error": 0.073, "cells": 127, "mean_from_the_stack_with_no_layer": 0.098}, "r2SCAN": {"vacuum_step_hafnia_less_silica_eV": -0.961, "slab_gap_eV": 3.853, "highest_filled_state_shares": {"O": 0.95, "Si": 0.0, "Hf": 0.05, "Y": 0.0, "Ge": 0.0}, "lowest_empty_state_shares": {"O": 0.47, "Si": 0.0, "Hf": 0.49, "Y": 0.01, "Ge": 0.03}, "threshold_shift_V": -0.861, "largest_force_left_eV_per_angstrom": 0.104, "dopants": {"Ge": {"effective_coordination_number": 3.93, "oxygen_bond_angstrom": 1.749, "share_of_its_oxygens_on_Si": 0.21, "share_of_its_oxygens_on_Hf": 0.71}, "Y": {"effective_coordination_number": 5.57, "oxygen_bond_angstrom": 2.274, "share_of_its_oxygens_on_Si": 0.4, "share_of_its_oxygens_on_Hf": 0.6}}, "Si_O_Si_bridges": 42, "oxygens_on_one_Si": 12, "O_O_bonds": 0}, "structure_from_the_learned_potentials": {"cell_angstrom": [10.5, 10.5, 29.0], "elements": "O O Si O O O O O O Si Si Si Si O O Si O Si O O O Si Si O O Si O O Si O O O O Si O Si Si O O Si O O O O O O O O Si O O O Si O O O O Si Si Si Si O Si Si O O O O O Si O O Hf O O Hf O Hf Hf O O O Hf Hf O O Hf O Hf O Hf O O O Hf O Hf O O O O O Hf O O O O O O O O O O O O O O O O Hf O O Hf Hf O O O Hf O O Hf Hf O O O Hf O O Hf Hf O Hf Hf Hf O Y O O O Y O O Ge O O O O Ge Y O Ge Ge Y O O O", "tags": "1100100101001000111011101110101010011110011010010110010101100001001110102121212121212111222222121111122122221112111121111112112222112222122121221111111111111111111111", "positions_angstrom": [[2.027, 2.454, 9.89], [4.393, 8.47, 9.767], [0.344, 5.976, 6.085], [9.718, 9.804, 5.273], [3.157, 0.221, 10.788], [4.152, 6.838, 7.771], [7.251, 0.693, 5.157], [10.001, 4.657, 10.571], [0.529, 8.757, 7.392], [6.831, 9.967, 11.137], [0.458, 9.596, 8.764], [3.5, 6.407, 6.344], [4.455, 5.394, 11.872], [6.832, 5.11, 6.635], [0.654, 3.058, 7.816], [5.507, 4.121, 6.503], [6.727, 10.405, 9.611], [9.313, 8.39, 10.795], [7.822, 5.379, 9.044], [6.113, 8.684, 7.777], [4.591, 2.05, 9.833], [5.404, 3.421, 9.634], [8.761, 5.689, 10.342], [4.323, 5.068, 5.888], [10.06, 8.294, 12.185], [1.96, 9.725, 11.276], [3.422, 2.496, 12.119], [5.189, 3.599, 8.011], [0.693, 2.077, 9.076], [5.562, 2.706, 5.631], [7.883, 5.781, 11.659], [8.28, 10.356, 7.361], [7.472, 0.748, 11.862], [6.818, 10.139, 8.044], [4.544, 0.043, 5.241], [3.274, 1.79, 10.669], [5.078, 2.501, 17.587], [5.464, 9.51, 11.902], [9.585, 9.534, 9.671], [5.759, 1.071, 5.794], [3.595, 9.379, 7.392], [4.924, 6.983, 11.811], [6.741, 3.031, 10.537], [9.48, 6.137, 7.014], [6.073, 2.764, 16.305], [8.721, 3.647, 7.365], [3.735, 7.748, 5.382], [1.53, 9.055, 9.843], [0.486, 8.895, 5.758], [10.02, 2.144, 10.19], [9.485, 7.055, 9.925], [1.92, 6.02, 6.562], [4.563, 8.34, 8.196], [8.665, 3.068, 12.247], [1.916, 9.595, 5.313], [4.798, 4.706, 10.443], [0.292, 7.362, 5.188], [4.352, 8.448, 11.359], [7.232, 2.371, 11.95], [8.717, 0.44, 5.889], [3.476, 9.358, 5.763], [0.119, 4.393, 5.606], [10.071, 3.192, 6.6], [9.97, 3.259, 11.347], [9.642, 1.796, 5.888], [0.574, 0.648, 8.388], [2.887, 8.579, 12.013], [0.934, 0.034, 12.154], [5.316, 5.018, 13.18], [8.234, 5.179, 7.502], [7.718, 8.612, 11.253], [5.866, 0.78, 7.391], [6.599, 5.99, 22.316], [6.7, 5.84, 20.105], [4.85, 7.103, 22.025], [8.907, 5.148, 16.099], [6.598, 4.617, 23.788], [4.056, 4.694, 18.926], [1.352, 3.326, 23.416], [7.674, 8.193, 16.966], [3.101, 4.617, 23.787], [4.806, 8.432, 18.305], [8.351, 8.576, 23.412], [7.418, 1.85, 15.03], [1.353, 9.831, 21.829], [6.653, 0.697, 20.114], [8.482, 4.685, 19.688], [2.242, 3.737, 19.239], [3.099, 5.99, 22.313], [3.1, 9.867, 23.788], [10.1, 0.743, 22.312], [10.1, 4.619, 23.789], [3.101, 2.176, 23.843], [6.601, 7.426, 23.841], [4.992, 10.106, 19.465], [1.352, 4.581, 21.832], [1.347, 5.993, 19.393], [8.022, 5.632, 17.937], [5.524, 3.324, 18.93], [3.851, 3.547, 17.075], [1.19, 0.578, 17.992], [8.349, 4.581, 21.833], [8.351, 3.326, 23.416], [7.304, 5.613, 15.05], [10.1, 2.178, 23.84], [3.1, 7.426, 23.838], [4.85, 1.855, 22.025], [10.1, 7.429, 23.84], [7.922, 8.593, 14.184], [10.134, 0.464, 20.227], [1.386, 7.974, 19.253], [8.349, 9.831, 21.828], [9.298, 2.951, 19.254], [6.872, 8.706, 19.66], [6.867, 0.135, 15.834], [8.776, 3.094, 15.877], [8.35, 7.106, 22.024], [3.194, 5.971, 20.237], [4.832, 0.949, 17.965], [0.115, 2.611, 14.74], [6.478, 2.495, 13.392], [3.113, 0.094, 20.081], [1.276, 9.835, 19.69], [6.6, 0.74, 22.315], [0.641, 3.156, 12.512], [5.174, 5.942, 17.553], [10.1, 9.869, 23.782], [1.352, 8.576, 23.412], [4.85, 9.828, 21.831], [1.352, 1.858, 22.025], [8.287, 10.083, 19.842], [0.643, 2.814, 18.487], [4.851, 4.579, 21.83], [6.601, 2.176, 23.841], [6.601, 9.867, 23.787], [4.851, 8.574, 23.414], [10.447, 4.695, 14.868], [8.35, 1.857, 22.024], [3.1, 0.74, 22.316], [6.558, 7.052, 18.525], [1.35, 7.106, 22.023], [3.772, 7.56, 16.695], [10.099, 5.991, 22.316], [4.851, 3.325, 23.414], [9.568, 9.027, 18.636], [5.204, 4.744, 15.37], [10.098, 6.846, 16.405], [0.907, 2.74, 16.56], [2.482, 9.064, 16.447], [1.778, 4.886, 16.133], [0.262, 4.786, 17.953], [5.369, 8.068, 15.41], [1.322, 10.356, 16.373], [2.844, 5.216, 12.138], [2.282, 3.451, 14.477], [2.626, 6.127, 17.777], [3.48, 6.094, 15.344], [2.341, 3.671, 12.785], [6.938, 6.825, 13.128], [10.208, 9.533, 16.033], [6.859, 8.946, 15.513], [9.488, 8.296, 17.062], [10.082, 9.814, 13.681], [1.199, 0.724, 14.885], [9.168, 1.241, 14.193], [9.951, 5.896, 20.21]]}, "structure_after_r2SCAN": {"cell_angstrom": [10.5, 10.5, 29.0], "elements": "O O Si O O O O O O Si Si Si Si O O Si O Si O O O Si Si O O Si O O Si O O O O Si O Si Si O O Si O O O O O O O O Si O O O Si O O O O Si Si Si Si O Si Si O O O O O Si O O Hf O O Hf O Hf Hf O O O Hf Hf O O Hf O Hf O Hf O O O Hf O Hf O O O O O Hf O O O O O O O O O O O O O O O O Hf O O Hf Hf O O O Hf O O Hf Hf O O O Hf O O Hf Hf O Hf Hf Hf O Y O O O Y O O Ge O O O O Ge Y O Ge Ge Y O O O", "tags": "1100100101001000111011101110101010011110011010010110010101100001001110102121212121212111222222121111122122221112111121111112112222112222122121221111111111111111111111", "positions_angstrom": [[2.094, 2.48, 9.829], [4.406, 8.475, 9.767], [0.344, 5.976, 6.085], [9.718, 9.804, 5.273], [3.162, 0.23, 10.713], [4.152, 6.838, 7.771], [7.251, 0.693, 5.157], [10.041, 4.684, 10.478], [0.529, 8.757, 7.392], [6.858, 10.007, 11.128], [0.458, 9.596, 8.764], [3.5, 6.407, 6.344], [4.608, 5.447, 11.919], [6.832, 5.11, 6.635], [0.654, 3.058, 7.816], [5.507, 4.121, 6.503], [6.736, 10.433, 9.603], [9.319, 8.424, 10.813], [7.834, 5.419, 9.039], [6.113, 8.684, 7.777], [4.654, 2.077, 9.884], [5.472, 3.435, 9.634], [8.796, 5.721, 10.323], [4.323, 5.068, 5.888], [9.983, 8.346, 12.248], [1.991, 9.732, 11.252], [3.4, 2.46, 12.128], [5.189, 3.599, 8.011], [0.738, 2.077, 9.067], [5.562, 2.706, 5.631], [7.948, 5.793, 11.657], [8.28, 10.356, 7.361], [7.573, 0.763, 11.835], [6.818, 10.139, 8.044], [4.544, 0.043, 5.241], [3.302, 1.801, 10.654], [5.089, 2.814, 17.576], [5.476, 9.595, 11.886], [9.592, 9.559, 9.682], [5.759, 1.071, 5.794], [3.595, 9.379, 7.392], [5.028, 7.048, 11.812], [6.852, 3.016, 10.455], [9.48, 6.137, 7.014], [6.095, 3.062, 16.297], [8.721, 3.647, 7.365], [3.735, 7.748, 5.382], [1.525, 9.036, 9.842], [0.486, 8.895, 5.758], [10.102, 2.15, 10.214], [9.524, 7.095, 9.941], [1.92, 6.02, 6.562], [4.563, 8.34, 8.196], [8.73, 3.12, 12.202], [1.916, 9.595, 5.313], [4.944, 4.722, 10.499], [0.292, 7.362, 5.188], [4.4, 8.485, 11.359], [7.315, 2.393, 11.895], [8.717, 0.44, 5.889], [3.476, 9.358, 5.763], [0.119, 4.393, 5.606], [10.071, 3.192, 6.6], [10.036, 3.321, 11.311], [9.642, 1.796, 5.888], [0.574, 0.648, 8.388], [2.933, 8.611, 12.006], [0.962, 0.043, 12.124], [5.468, 5.154, 13.25], [8.234, 5.179, 7.502], [7.702, 8.621, 11.222], [5.866, 0.78, 7.391], [6.505, 6.326, 22.284], [6.589, 6.187, 20.092], [4.756, 7.44, 21.993], [9.045, 5.389, 16.177], [6.504, 4.953, 23.756], [4.017, 5.011, 18.938], [1.258, 3.663, 23.384], [7.652, 8.513, 16.971], [3.007, 4.954, 23.755], [4.742, 8.737, 18.271], [8.257, 8.913, 23.38], [7.412, 2.083, 15.011], [1.259, 10.168, 21.797], [6.556, 1.038, 20.099], [8.347, 4.972, 19.677], [2.171, 4.029, 19.169], [3.005, 6.326, 22.281], [3.006, 10.203, 23.756], [10.006, 1.08, 22.28], [10.006, 4.956, 23.757], [3.007, 2.513, 23.81], [6.507, 7.762, 23.809], [4.912, 10.408, 19.443], [1.258, 4.917, 21.8], [1.258, 6.276, 19.309], [7.97, 5.944, 17.942], [5.534, 3.658, 18.912], [3.869, 3.858, 17.07], [1.15, 0.809, 17.967], [8.255, 4.918, 21.801], [8.257, 3.662, 23.383], [7.447, 5.903, 15.083], [10.006, 2.514, 23.808], [3.006, 7.762, 23.806], [4.756, 2.191, 21.993], [10.006, 7.765, 23.808], [7.907, 8.844, 14.16], [10.067, 0.832, 20.186], [1.305, 8.255, 19.197], [8.255, 10.167, 21.796], [9.188, 3.273, 19.173], [6.8, 9.066, 19.628], [6.818, 0.385, 15.809], [8.792, 3.338, 15.841], [8.256, 7.442, 21.992], [3.081, 6.279, 20.205], [4.803, 1.273, 17.958], [0.105, 2.829, 14.744], [6.516, 2.559, 13.298], [3.022, 0.381, 20.04], [1.179, 10.113, 19.668], [6.506, 1.077, 22.283], [0.692, 3.298, 12.485], [5.135, 6.257, 17.577], [10.006, 10.206, 23.749], [1.258, 8.913, 23.38], [4.756, 10.164, 21.799], [1.258, 2.194, 21.993], [8.203, 10.461, 19.815], [0.565, 3.064, 18.473], [4.757, 4.915, 21.798], [6.507, 2.512, 23.809], [6.507, 10.204, 23.755], [4.757, 8.91, 23.382], [10.542, 4.93, 14.898], [8.256, 2.193, 21.992], [3.006, 1.077, 22.284], [6.517, 7.397, 18.507], [1.256, 7.442, 21.991], [3.727, 7.815, 16.667], [10.005, 6.328, 22.284], [4.757, 3.662, 23.382], [9.51, 9.357, 18.665], [5.35, 5.126, 15.466], [10.099, 7.155, 16.487], [0.892, 2.917, 16.568], [2.433, 9.305, 16.386], [1.914, 5.002, 16.124], [0.206, 5.017, 17.842], [5.381, 8.261, 15.426], [1.291, 10.61, 16.34], [3.002, 5.235, 12.167], [2.297, 3.547, 14.476], [2.592, 6.384, 17.74], [3.524, 6.313, 15.332], [2.416, 3.714, 12.788], [7.11, 6.964, 13.111], [10.156, 9.821, 16.032], [6.839, 9.193, 15.483], [9.458, 8.606, 17.094], [10.042, 9.997, 13.66], [1.186, 0.944, 14.834], [9.152, 1.436, 14.209], [9.868, 6.155, 20.156]]}, "run_times": ["melt and quench of 2 cells with the learned potential PET-MAD, 64 runs (166 atoms): 2,985 to 5,822 s each on 4 vCPUs (AMD EPYC, Intel Xeon).", "r²SCAN relaxation, 128 runs (166 atoms): 103 to 894 s each on 16 vCPUs (AMD EPYC, Intel Xeon).", "HSE06 single point, 4 runs (166 atoms): 470 to 863 s each on 16 vCPUs (AMD EPYC, Intel Xeon)."]}